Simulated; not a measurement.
{"formula": "Cs2Li2PuS4", "space_group": "C2/m", "property": "magnetic ground state among collinear orders", "method": {"name": "r²SCAN+rVV10", "program": "dft", "known_error": "On compounds of Ce, Yb and the actinides in our tests, it told rightly whether a magnet has a net moment or is an antiferromagnet in 29 of 41, and gave moments to 30 of 43 that have no magnetic order."}, "notes": ["The moments are spins alone, and a site's is that within a sphere whose radius is about 0.4 of its atom's shortest bond.", "A label such as S1 counts that element's sites, in the structure's order.", "The values with spin–orbit coupling rest on a further run, with no atom moved and the spins started along c. All the others leave it out. A small change in an actinide's spin doesn't show that the coupling matters little.", "A partly filled 5f shell has several states in r²SCAN, and a calculation can end in one that is up to 0.1 eV per atom above the lowest, with another gap and another ranking of the magnetic orders.", "The moments on plutonium are the spins alone, without the orbital moment, which opposes the spin and is usually as large or larger. The real moments on plutonium, and their order, may be quite different, or they may vanish. With five 5f electrons plutonium's real moment is about 1 μB at most, and with six it is zero, so a larger spin here doesn't mean a larger real moment.", "r²SCAN puts the filled 5f levels of plutonium too high and the empty ones too low, so the real gap may be much wider than r²SCAN's.", "With spin–orbit coupling a gap in r²SCAN+rVV10 is usually too narrow, so it needn't be nearer the real one than the gap without."], "caution": "Some of these results are doubtful; see the notes after them.", "values": {"magnetic_order": "ferromagnetic", "kind_of_order_is_decided_in_this_method": false, "net_moment_μB_per_formula_unit": 4.0, "magnetisation_T": 0.2, "site_moments_μB": {"Pu": 4.04, "S1": -0.06, "S2": -0.07}, "with_spin_orbit": {"sizes_of_spin_moments_μB": {"Pu": 3.83}, "net_spin_moment_μB_per_formula_unit": 3.86}, "without_it_on_the_same_k_points": {"sizes_of_spin_moments_μB": {"Pu": 4.04}, "net_spin_moment_μB_per_formula_unit": 4.0}, "list_of_orders": [{"order": "spins opposed in none of the Pu–Pu pairs at 4.15 Å, none at 7.75 Å and half at 7.87 Å", "energy_meV_per_magnetic_atom": -0.3}, {"order": "spins opposed in none of the Pu–Pu pairs at 4.15 Å, none at 7.75 Å and all at 7.87 Å", "energy_meV_per_magnetic_atom": -0.3}, {"order": "parallel spins", "energy_meV_per_magnetic_atom": 0}, {"order": "spins opposed in none of the Pu–Pu pairs at 4.15 Å, all at 7.75 Å and all at 7.87 Å", "energy_meV_per_magnetic_atom": 0.8}, {"order": "spins opposed in all of the Pu–Pu pairs at 4.15 Å, half at 7.75 Å and all at 7.87 Å", "energy_meV_per_magnetic_atom": 7.8}]}, "structure": {"cell": {"a": 14.944, "b": 4.147, "c": 7.87, "beta": 108.49}, "sites": [["Cs", "4i", 0.14, 0, 0.5625], ["Li", "4i", 0.3198, 0, 0.015], ["Pu", "2a", 0, 0, 0], ["S", "4i", 0.1887, 0, 0.1458], ["S", "4i", 0.4824, 0, 0.2143]], "relaxed_in": "r²SCAN+rVV10", "starting_structure": "a calculated one from the Alexandria database"}, "ground_state": {"method": "r²SCAN+rVV10", "program": "dft", "energy_above_hull_meV_per_atom": 0}, "notes_on_the_results": {"notes": ["By their coarse meshes of k-points, the list's energies can be several meV off.", "The magnetic order is undecided, since the lowest states are too close to rank with confidence. One of them has opposed spins and no net moment, and the values are for another.", "This is the lowest state found from eight collinear starts. The list's distances and energies, per Pu, are from rougher runs with fewer k-points, on the structure relaxed from parallel spins. With the full k-points, and relaxed only where that promised a gain, the best other state (spins opposed in none of the pairs at 4.15 Å, none at 7.75 Å and all at 7.87 Å) lies within 0.1 meV per Pu of it. The list leaves out further states, from +1.2 up."]}}